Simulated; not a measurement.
{"formula": "Tl2CdU2Se6", "space_group": "C2/m", "property": "orbital make-up of the electronic states", "method": {"name": "r²SCAN+rVV10, with Löwdin's projections of the states", "program": "our DFT code", "known_error": "In our tests on 61 crystals, our DFT code and VASP agreed within 0.05 eV on a centre and 1 point on a share nine times in ten, but another choice of orbitals often changes a share by 10 to 60% of itself, and typically moves a centre by 0.1 eV, or by 0.3 for an early metal's d and 0.7 for a metal's p."}, "notes": ["Our DFT code projects the states on free atoms' orbitals, made orthogonal by Löwdin's method, and our own script averages over energy, so counts and shares are approximate.", "A shell's centre is the mean energy of the middle 80% of its filled states, over all its element's atoms, and its marks are the means around their 10% and 90% points. Its count includes its share of the bonds, so a formally empty shell has one too.", "In our tests against measurement (in arXiv:1505.05245 and arXiv:2007.11150), r²SCAN put the d states of Zn and Cd 1.6 to 3.2 eV too high.", "In reality the 5f states of U are much changed by spin–orbit coupling and by correlation, which are left out, so their figures are only a rough guide.", "Densities of states are of both spins, and are converged to about 5%, except beside narrow peaks and in dips. Those at the Fermi level are averaged over about 0.1 eV, so beside a steep edge they take in its tail.", "The rest of the states lies in shells that aren't named, such as most elements' outer s, or in no orbital, as between the atoms. Most metals' empty p shells aren't projected on, so their neighbours' counts and shares take in part of that weight.", "The d shell of U is wide enough to take in part of the neighbours' states, so its weight in the filled states and at the Fermi level can be too high.", "These states are calculated without spin–orbit coupling, which would split Se 4p and Tl 6p.", "The remaining notes are on the crystal's structure and ground state.", "A partly filled 5f shell has several states in r²SCAN, and a calculation can end in one that is up to 0.1 eV per atom above the lowest, with another gap and another ranking of the magnetic orders.", "The ground state's moments on uranium are the spins alone, without the orbital moments that spin–orbit coupling brings. The real moments on uranium, and their order, may be quite different, or they may vanish.", "r²SCAN puts the filled 5f levels of uranium too high and the empty ones too low, which can close a gap.", "The ground state's band edges weren't searched for again with spin–orbit coupling, so its gap with that may be too wide. The ground state's two gaps alone don't show whether spin–orbit coupling has inverted the bands.", "r²SCAN+rVV10 can give a metal moments that are too large, or that the real one lacks, and can choose the wrong order."], "caution": "The crystal's structure or ground state is in some doubt; see the notes after the results.", "structure": {"cell": {"a": 7.065, "b": 12.294, "c": 8.081, "beta": 106.45}, "sites": [["Tl", "4g", 0, 0.1635, 0], ["Cd", "2c", 0, 0, 0.5], ["U", "4h", 0, 0.3335, 0.5], ["Se", "4i", 0.2691, 0, 0.2978], ["Se", "8j", 0.2391, 0.1717, 0.7086]], "relaxed_in": "r²SCAN+rVV10", "starting_structure": "a calculated one from the Alexandria database"}, "values": {"filled_shells": {"Tl 6s": {"electrons_per_atom": 1.9, "centre_eV": -5.08, "lower_mark_eV": -6.4, "upper_mark_eV": -1.6}, "Tl 6p": {"electrons_per_atom": 0.9, "centre_eV": null, "lower_mark_eV": null, "upper_mark_eV": -2.1}, "Cd 4d": {"electrons_per_atom": 10.0, "centre_eV": -9.08, "lower_mark_eV": -9.1, "upper_mark_eV": -9.0}, "U 6d": {"electrons_per_atom": 2.4, "centre_eV": null, "lower_mark_eV": null, "upper_mark_eV": -1.9}, "U 5f": {"electrons_per_atom": 2.9, "centre_eV": -1.03, "lower_mark_eV": -2.5, "upper_mark_eV": -0.3}, "Se 4p": {"electrons_per_atom": 4.5, "centre_eV": -2.82, "lower_mark_eV": -4.6, "upper_mark_eV": -1.6}}, "states_at_the_fermi_level_per_eV_per_atom": 0.21, "mean_states_per_eV_per_atom_in_ranges_from_the_fermi_level": {"−1.5 to 0 eV": 0.36, "−0.3 to 0 eV": 0.22, "0 to 0.3 eV": 0.24, "0 to 1.5 eV": 0.78}, "shares_at_the_fermi_level_percent": {"U 5f": 80, "Se 4p": 11, "U 6d": 6, "Tl 6p": 1, "the rest": 3}, "states_at_the_fermi_level_per_eV_per_atom_of_its_element": {"Tl 6s": 0.004, "Tl 6p": 0.009, "Cd 4d": 0.001, "U 6d": 0.065, "U 5f": 0.94, "Se 4p": 0.043}}, "ground_state": {"method": "r²SCAN+rVV10", "program": "our DFT code", "energy_above_hull_meV_per_atom": 41, "magnetic_order": "antiferromagnetic", "kind_of_order_is_decided_in_this_method": false}, "repeats": [{"of": "the analysis of the shells", "report": ["Where the record gives no value, any figure that this repeat has for it isn't a value either.", "Our own script projected VASP's r²SCAN+rVV10 states of our DFT code's structure on free atoms' orbitals, made orthogonal by Löwdin's method, so counts and shares are approximate.", "Filled states per atom, of the shells that this analysis covers, with their centre, and in brackets their mean energies around the 10% and the 90% mark: Tl 6s, 1.9 electrons at −4.89 eV (−6.23 to −1.43); Tl 6p, 0.9 electrons at −4.64 eV (−12.79 to −1.90); Cd 4d, 10.0 electrons at −8.84 eV (−8.89 to −8.81); U 6d, 2.4 electrons at −4.41 eV (−12.91 to −1.84); U 5f, 2.9 electrons at −0.79 eV (−2.40 to −0.16); Se 4p, 4.5 electrons at −2.64 eV (−4.44 to −1.47).", "Energies are from the Fermi level, and states are counted down to −12 eV, or −17 for Tl 6s, Tl 6p, Cd 4d, U 6d and Se 4p. A shell may have gaps between its marks, and a little weight in a distant band can pull either one far out. The d shell of U is wide enough to take in part of its neighbours' states, so its count can be too high.", "In reality the 5f states of U are much changed by spin–orbit coupling and by correlation, which are left out, so their figures are only a rough guide."]}, {"of": "the analysis of the Fermi level", "report": ["Where the record gives no value, any figure that this repeat has for it isn't a value either.", "Our own script projected VASP's r²SCAN+rVV10 states of our DFT code's structure on free atoms' orbitals, made orthogonal by Löwdin's method, so counts and shares are approximate.", "States at the Fermi level, per eV and per atom of each element: Tl 6s 0.003, Tl 6p 0.014, Cd 4d 0.002, U 6d 0.045, U 5f 1.550 and Se 4p 0.065. So the states there are 1% Tl 6p, 2% U 6d, 84% U 5f, 11% Se 4p and 2% in other orbitals.", "All the states, of both spins, per eV and atom: 0.334 at the Fermi level. Below it they average 0.868 over 0.3 eV and 0.479 over 1.5 eV, and above it 0.352 and 0.553.", "Within 1.5 eV of the Fermi level, and averaged over about 0.1 eV, that density is highest (1.78) at the upper end of that range. Unaveraged, it is under 0.002, as in a gap or a very light band, from about −0.90 to −0.55 eV.", "In reality the 5f states of U are much changed by spin–orbit coupling and by correlation, which are left out, so their figures are only a rough guide."]}], "notes_on_the_results": {"notes": ["Part of Tl 6p lies far down, among the s bands, which pull its lower mark down to −13.0 eV, and can pull its centre too, which comes out at −4.88 eV, so neither is given as a value.", "Part of U 6d lies far down, among the s bands, which pull its lower mark down to −13.1 eV, and can pull its centre too, which comes out at −4.58 eV, so neither is given as a value.", "Energies are from the Fermi level, and states are counted down to −12 eV, or −17 for Tl 6s, Tl 6p, Cd 4d, U 6d and Se 4p. A shell may have gaps between its marks, so its centre is a mean and needn't be a level. Weight in a distant band can pull a mark far out, and the centre too.", "Within 1.5 eV of the Fermi level the density of states, per eV and atom and averaged over about 0.1 eV, is highest (2.81) at the upper end of that range. Unaveraged, it is under 0.002, as in a gap or a very light band, from about −1.13 to −0.87 eV.", "The remaining notes are on the crystal's structure and ground state.", "The magnetic order is undecided, since the lowest states are too close to rank with confidence."]}, "run_times": {"this_property": ["Our DFT code, r²SCAN+rVV10 single point with density of states (22 atoms, 108 k-points, 605-point k-mesh for the density of states, spin-polarised): 15 min on 16 vCPUs (Intel Xeon)."]}}